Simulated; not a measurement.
{"material": "amorphous Si₇₈B₁₃Al₉ oxynitride with 71% N", "nominal_atomic_percent": {"Al": 3.76, "B": 5.43, "N": 41.35, "O": 16.89, "Si": 32.57}, "how_its_cells_were_made": "The learned potential PET-MAD-S 1.6 cooled 6 melts of about 99 atoms (starting temperature 3800 to 4200 K) at 100 to 120 K/ps, with its pressure corrected to DFT's, to 45% of their starting temperature, and then to 300 K in a few ps. VASP, in r²SCAN+rVV10 without spin, then relaxed each glass's atoms and volume at 0 K. Springs kept the hot anions from pairing. So fast a quench leaves more disorder than a real glass has, and the composition may really crystallise or unmix.", "cell": "Number 5 of 6. One cell's values scatter about the glass's.", "atoms_in_the_cell": {"Al": 4, "B": 5, "N": 41, "O": 16, "Si": 32}, "structure": {"method": "A learned potential's quench, last relaxed in r²SCAN+rVV10 by our DFT code.", "cubic_cell_side_angstrom": 10.447, "positions_angstrom": {"Al": [[9.5, 10.18, 8.4], [6.78, 3.92, 3.17], [2.67, 6.07, 2.86], [7.5, 5.72, 0.33]], "B": [[1.37, 2.76, 5.51], [9.61, 3.99, 2.52], [5.14, 5.02, 7.51], [4.24, 0.46, 2.67], [0.95, 7.29, 0.97]], "N": [[6.71, 5.54, 2.35], [0.06, 6.8, 5.46], [1.02, 4.14, 5.49], [8.35, 6.4, 9.08], [5.75, 5.71, 10.37], [1.9, 8.4, 1.21], [6.68, 9.83, 4.61], [9.55, 1.53, 0.51], [2.73, 4.26, 3.32], [10.44, 8.7, 7.68], [4.82, 3.66, 7.06], [8.27, 7.15, 1.13], [3.71, 9.62, 2.31], [0.48, 3.39, 1.82], [7.14, 1.6, 0.42], [3.48, 1.52, 3.29], [10.08, 5.05, 3.37], [1.88, 1.6, 0.22], [6.14, 8.43, 2.33], [8.09, 7.26, 3.96], [2.6, 4.36, 10.1], [8.67, 9.48, 9.93], [4.19, 6.51, 2.06], [2.28, 9.66, 9.03], [5.62, 0.76, 2.33], [8.37, 3.31, 2.39], [2.93, 1.99, 8.46], [5.1, 1.3, 6.28], [8.06, 7.91, 6.59], [4.24, 5.9, 8.26], [5.46, 3.41, 4.36], [2.49, 1.92, 5.91], [4.4, 8.17, 10.4], [0.87, 2.19, 4.24], [5.18, 3.54, 1.89], [1.33, 6.04, 1.5], [1.99, 9.81, 4.32], [7.56, 2.9, 5.98], [0.6, 0.12, 2.32], [8.34, 10.13, 2.33], [9.4, 9.37, 4.94]], "O": [[0.11, 4.77, 9.8], [2.37, 8.14, 6.64], [9.62, 5.19, 7.32], [6.44, 5.53, 7.22], [0.34, 0.9, 8.39], [8.93, 3.14, 8.38], [6.18, 7.77, 8.48], [8.32, 0.68, 7.5], [0.08, 7.53, 10.38], [2.68, 7.28, 4.16], [1.68, 5.48, 7.55], [4.31, 9.13, 5.51], [8.24, 4.16, 10.36], [4.51, 2.03, 10.43], [10.38, 8.02, 2.96], [2.22, 7.25, 9.15]], "Si": [[2.8, 8.54, 5.13], [0.5, 5.39, 6.42], [5.24, 5.32, 1.48], [9.81, 8.19, 6.22], [2.79, 8.54, 10.21], [8.36, 2.74, 0.76], [1.77, 0.86, 9.06], [1.61, 8.48, 8.0], [3.75, 2.25, 7.02], [9.79, 9.62, 3.22], [1.1, 4.62, 0.63], [0.57, 1.6, 1.33], [5.92, 2.9, 5.89], [4.58, 8.15, 1.72], [1.99, 9.5, 2.53], [7.83, 8.6, 5.03], [5.36, 10.31, 5.53], [5.65, 1.99, 1.11], [2.18, 1.1, 4.39], [1.06, 3.88, 3.71], [5.13, 6.94, 9.4], [6.7, 9.97, 2.84], [8.39, 0.26, 0.64], [4.09, 3.22, 3.33], [3.08, 2.68, 10.01], [7.28, 7.14, 2.48], [2.67, 5.57, 8.78], [7.31, 6.86, 7.73], [8.95, 7.79, 10.21], [9.23, 4.74, 8.85], [8.29, 2.24, 7.24], [9.77, 6.69, 3.88]]}}, "density": {"method": "The volume that VASP's r²SCAN+rVV10 gave after the learned potential's quench.", "known_error": "It was 4% from the measured density (root mean square) in 45 oxide glasses and dense films.", "g_per_cm3": 2.75}, "thermal_conductivity": {"method": "Calculated by the harmonic theory of Allen and Feldman, in r²SCAN+rVV10 without spin, by our plane-wave PAW DFT code. That relaxed the cell's atoms again at its volume, to 0.003 eV/Å, and found its force constants by perturbation theory, at 500 eV and Γ. They were interpolated to 4×4×4 wavevectors, with the long-ranged forces of the Born charges. A mode's diffusivity sums its couplings to the others by the heat flux, and we gave that sum's delta function a Gaussian's standard deviation of 1.9 meV, which is four spacings of the lower half of the modes. The modes have Bose–Einstein statistics, and the structure is frozen at every temperature. Anharmonicity, the long free paths of sound waves, any electrons' heat and a film's interfaces are left out.", "known_error": "It usually reads low, and it failed its check on films. For about 55 bulk oxide glasses at room temperature, it gave a median 0.8 of the measured value, and 0.65 to 1.1 for eight in ten. About a quarter of those were measured as diffusivities, which we multiplied by our own heat capacities. For 19 oxide and nitride films the median was 0.8 too, but that range was 0.5 to 1.6, and it predicted the changes between one laboratory's films no better than assuming none. In–Zn and In–Ga–Zn oxides read 0.45 to 0.75, and no oxide of Hf or Zr could be checked. Other temperatures are nearly unchecked, and the cold values can be much lower still, as Si₃N₄'s was at 100 K.", "cautions": ["Some of these results are doubtful; see the notes after them."], "at_300_k_w_per_m_k": 1.21, "along_x_y_and_z_at_300_k_w_per_m_k": [1.27, 1.27, 1.09], "by_temperature_w_per_m_k": {"100 K": 0.452, "150 K": 0.721, "200 K": 0.93, "250 K": 1.09, "300 K": 1.21, "400 K": 1.38, "500 K": 1.48, "600 K": 1.54}, "notes_on_the_results": {"cautions": ["In this cell, halving or doubling the Gaussian changes the value at 100 K by 13%."]}}, "dielectric_response": {"method": "Perturbation theory in r²SCAN+rVV10 by our DFT code, on a shifted 2×2×2 mesh, with the ions' part from the harmonic modes at Γ. One soft mode can dominate that part in a cell.", "known_error": "These weren't themselves checked against measurements. In 356 oxide cells both constants were a median 2% above those of a method in VASP, whose static constant erred by about 25% against measured oxides. That one was 1.6 to 1.8 times too high for five of nine films with much La or Zr, and only 0.4 to 0.6 of the four highest measured constants, those of Nb₂O₅, SrTa₂O₆, LaLuO₃ and a bismuth borate.", "electronic_dielectric_constant": 3.49, "static_dielectric_constant": 6.88, "mean_born_charges_e": {"Al": 2.72, "B": 2.03, "N": -2.29, "O": -1.97, "Si": 3.26}}, "run_times": ["r²SCAN+rVV10 relaxation, perturbation theory with a field and Allen–Feldman sums in our DFT code (98 atoms): 370 s on 16 vCPUs (AMD EPYC)."]}